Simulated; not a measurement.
{"formula": "CsTmZnS3", "space_group": "Cmcm", "property": "effective masses", "method": {"name": "r²SCAN+rVV10 without spin–orbit coupling or phonons, as the bare bands' conductivity masses, averaged over each edge's carriers at 300 K", "program": "Our DFT code and BoltzTraP2 26.3.1", "known_error": "We have no test with 4f electrons in the core, and in our tests against HSE06 with spin–orbit coupling, r²SCAN's mean masses were 8% off for the electrons of 12 semiconductors and 13% off for the holes of nine, which were mostly too light."}, "notes": ["A carrier's mass is the harmonic mean over directions.", "The distance to the next band is the least at one k-point, among the states within 0.1 eV of the edge.", "Real 4f levels, which are left out, can lie within the gap, and then take the place of a band edge.", "Coordinates of k are in the reciprocal axes of the conventional cell.", "The remaining notes are on the crystal's structure and ground state.", "Tm is calculated as trivalent, with its 4f electrons held in the core, so their moment and levels are left out. Its PAW file is pslibrary's, regenerated with an added f projector that was set by agreement with VASP.", "Tm's empty 4f level may really lie below the conduction band, and narrow the gap.", "The gap in r²SCAN+rVV10 is usually too narrow, unless a real 4f level lies inside it."], "structure": {"cell": {"a": 3.938, "b": 15.282, "c": 10.377}, "sites": [["Cs", "4c", 0, 0.2609, 0.25], ["Tm", "4a", 0, 0, 0], ["Zn", "4c", 0, 0.5413, 0.25], ["S", "4c", 0, 0.95, 0.25], ["S", "8f", 0, 0.3852, 0.5571]], "relaxed_in": "r²SCAN+rVV10", "starting_structure": "a calculated one from the Alexandria database"}, "values": {"electron_mass_mₑ": 0.6, "electron_masses_by_direction_mₑ": {"along a": 0.27, "along c": 1.4, "along b": 1.8}, "electron_density_of_states_mass_mₑ": 0.84, "effective_density_of_conduction_states_at_300_K_per_cm3": 1.9e+19, "conduction_bottom_at": "zone-boundary point k = (0, 1, 0)", "distance_to_the_next_conduction_band_eV": 0.3, "hole_mass_mₑ": 0.87, "hole_masses_by_direction_mₑ": {"along a": 0.35, "along c": 2.4, "along b": 7.2}, "hole_density_of_states_mass_mₑ": 1.5, "effective_density_of_valence_states_at_300_K_per_cm3": 4.8e+19, "valence_top_at": "Γ", "distance_to_the_next_valence_band_eV": 0.03}, "ground_state": {"method": "r²SCAN+rVV10", "program": "our DFT code", "energy_above_hull_meV_per_atom": 0, "magnetic_order_without_4f_moments": "none"}, "run_times": {"this_property": ["Our DFT code, r²SCAN+rVV10 single point with band energies, 6 runs (12 atoms, 48 k-points): from 10 s (bands at 48 k-points) to 20 s (bands at 320 k-points) on 16 vCPUs (Intel Xeon), summing to 88 s.", "BoltzTraP2, band interpolation and Boltzmann transport (12 atoms, 6 bands, 716 irreducible k-points): 18 s on 4 vCPUs (Intel Xeon).", "Together these used 25 vCPU-minutes."]}}